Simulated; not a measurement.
{"formula": "Sc2Se3", "space_group": "C2/m", "property": "point defect", "of": {"defect": "As on Se's site", "site": ["Se", "8j", 0.2487, 0.3362, 0.7553]}, "method": {"name": "r²SCAN supercell at one k-point, searched from several starting structures in PBEsol, corrected for its size, and set against HSE06's band edges", "program": "VASP 6.6.1, with our DFT code for the band edges and the permittivity, and pydefect 0.10.1 for the correction", "known_error": "Twenty-four acceptors' levels were 0.26 eV from measured ones on average, and mostly too deep, and localised holes were up to 0.8 eV too deep; formation energies were 0.5 eV off for Schottky and Frenkel pairs, nearly all in halides, and a like calculation of neutral oxygen vacancies was 0.8 eV off."}, "caution": "Some of these results are doubtful; see the notes after them.", "structure": {"cell": {"a": 6.67, "b": 11.542, "c": 6.666, "beta": 109.55}, "sites": [["Sc", "2a", 0, 0, 0], ["Sc", "2d", 0, 0.5, 0.5], ["Sc", "4g", 0, 0.3339, 0], ["Se", "4i", 0.2565, 0, 0.7514], ["Se", "8j", 0.2487, 0.3362, 0.7553]], "relaxed_in": "r²SCAN", "starting_structure": "a calculated one from the Alexandria database"}, "values": {"host_band_gap_eV": 1.4, "stable_charges": [1, 0, -1], "transition_levels": [{"charges": "+1/0", "above_valence_band_eV": null, "below_conduction_band_eV": null}, {"charges": "0/-1", "above_valence_band_eV": 0.37, "below_conduction_band_eV": 1.03, "kind": "hole localised at the defect"}], "formation_energy_with_fermi_level_at_valence_band_top_eV": {"+3": 1.45, "+2": 1.4, "+1": 1.27, "0": 1.38, "-1": 1.75}, "formation_energy_with_fermi_level_in_mid_gap_eV": 1.05, "growth_for_these_energies": {"favours_the_defect": "most", "chemical_potentials_from_elements_at_0_K_eV": {"As": 0.0, "Se": -1.16}, "in_equilibrium_with": ["elemental As", "solid ScAs from the Materials Project"]}, "unpaired_electrons": {"+1": 2, "0": 1, "-1": 0}}, "ground_state": {"method": "r²SCAN", "program": "our DFT code", "energy_above_hull_meV_per_atom": 0, "magnetic_order": "none"}, "notes_on_the_results": {"notes": ["Charges from +3 to −1 were calculated, in a supercell of 50 atoms whose images lie 10.9 Å apart. There, at one mean-value k-point, away from Γ, VASP relaxed 20 defect structures with PBEsol, and then, with r²SCAN, the best at each charge that the defect held. A relaxation stops, often at its first step in the second functional, once it is predicted to gain under 4 meV more in the first or 8 meV in the second, and that gain is counted. One that runs out of steps may have up to 50 meV left. The size correction (after Kumagai and Oba) uses a static permittivity of 22 to 24 by axis. Of two sites it is on the one that is lowest at a charge of −1, by 0.06 eV in PBEsol. Its other charges were started only there, and on another site its levels may differ.", "Aligned by the mean electrostatic potential, HSE06's valence-band top lies 0.20 eV below r²SCAN's, and its conduction-band bottom 0.27 eV above r²SCAN's, whose gap is 0.94 eV with the supercell's settings. Unless it is said below, a deep level stays put while those edges move, so its depth changes by that edge's shift.", "The level (+1/0) isn't settled, since if the localised hole comes out too deep, it comes out too near the valence band. The crossing (+1/−1) doesn't depend on that, and lies 0.24 eV above the valence-band top. At the level (0/−1) the hole is localised on a single As (one with 4 Sc neighbours). Its energy is taken from the orbital that it empties, in the distorted cell with that orbital filled, since r²SCAN would spread it out, and moves with the valence-band top from r²SCAN to HSE06. In our tests holes that spread this far over their neighbours came out 0.2 to 0.3 eV too deep in a cell of the usual size.", "At a charge of −1, it has 4 Sc at 2.61 to 2.65 Å, where Se had 4 Sc at 2.69 to 2.74 Å. At a charge of +1, with two unpaired electrons and 39% of the atoms' spin on one As, it has 4 Sc at 2.75 to 2.81 Å, where Se had 4 Sc at 2.69 to 2.74 Å. At a charge of 0 the defect has the localised hole. 36% of its orbital is on one As, with 16% in all on two Sc nearby. The As's 4 bonds to Sc, of 2.61 to 2.65 Å, lengthen by between 0.06 and 0.09 Å.", "At a charge of +3 it or the atoms near it can rearrange, but the best such structure that was found misses being stable by 0.17 eV where it comes nearest: it has 2 Se at 2.45 Å and 2 Sc at 2.58 to 2.80 Å, where Se had 4 Sc at 2.69 to 2.74 Å (of which 2 Sc are now 3.80 to 3.93 Å away), and lies 1.5 Å off the site, and one Sc atom has moved 0.9 Å away from the defect's site.", "The following capture's numbers are only for information, and aren't settled, since the carrier is loosely trapped, and in GaN such a one's emission came out 0.8 eV too low. At a charge of 0 the defect can capture an electron from the conduction-band bottom, which frees 1.03 eV. The atoms then move, by 1.8 amu^½ Å in mass-weighted distance, and give 0.30 eV to phonons, so the emission peaks at 0.73 eV. Of that relaxation, 0.13 eV is the correction for the cell's size, mostly for the ions' polarisation beyond it. The motion and its forces are only those within the cell. By the forces that set off that motion, the phonons' mean energy is 29 meV, and so the Huang–Rhys factor is 10. That makes the band 0.22 eV wide at half its height in the cold, and 0.31 eV at 300 K. The two states' parabolas cross 0.43 eV up, which is the classical barrier to capture without light. Any error in HSE06's gap passes into these energies.", "These numbers aren't settled, and are only for information. Counted from the valence-band top, the runs put the level (+1/0) at 0.10 eV.", "The charge 0 is stable by only 0.13 eV, which is within this method's error, so it may not be stable at all. Each charge's spin was chosen at a k-point that splits degenerate levels, and in PBEsol unless another came close there, so a higher one may be the true one. Only the nearest neighbours are listed, so longer bonds may be left out.", "Another form of this crystal is 2 meV per atom lower, so this one may be unstable to a distortion that this supercell can't hold.", "The remaining notes are on the crystal's structure and ground state.", "At its size, the gap in r²SCAN is typically 20 to 40% too narrow, by our tests, and can be under half the real one."]}, "run_times": {"this_property": ["Our DFT code, r²SCAN single point (10 atoms, 36 k-points): 6 s on 4 vCPUs (AMD EPYC).", "Our DFT code, HSE06 single point (10 atoms, 4×4×4 k-mesh): 45 s on 16 vCPUs (AMD EPYC).", "Our DFT code, r²SCAN single point with band energies (10 atoms, 84 k-points, bands at 4 k-points): 13 s on 4 vCPUs (AMD EPYC).", "Our DFT code, r²SCAN DFPT Γ-point phonons, permittivity and Born charges with their ground state (10 atoms, 4×4×4 k-mesh, 6×6×6 k-mesh for the density and further k-points of its own for the field's response): 92 s on 16 vCPUs (AMD EPYC).", "pydefect, finite-size charge corrections, 31 runs: 2 to 4 s each on 4 vCPUs (AMD EPYC), summing to 82 s.", "Its runs, timed or not, include those on the perfect crystal, and any on an element, but not those behind its hull of competing phases."]}}